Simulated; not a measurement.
{"formula": "VHP2O7", "space_group": "P2_1", "property": "effective masses", "method": {"name": "r²SCAN+U without spin–orbit coupling or phonons, as the bare bands' conductivity masses, averaged over each edge's carriers at 300 K", "program": "The DFT code and BoltzTraP2 26.3.1"}, "notes": ["A carrier's mass is the harmonic mean over directions.", "The distance to the next band is the least at one k-point, among the states within 0.1 eV of the edge.", "A density-of-states mass is that of one band with both spins which would hold as many carriers.", "The moments are held in their order, which a real crystal may have lost at 300 K. Another order, even of nearly the same energy, can halve or double a heavy mass.", "Values are capped at 50 mₑ. A heavier mass is only rough, and the interpolation's noise can make it far too light.", "These masses can depend strongly on the U, and with the same U two codes differed by a quarter in one of our tests. Real carriers in such a crystal may hop as small polarons, which are left out.", "Coordinates of k are in the reciprocal axes of the conventional cell.", "The remaining notes are on the crystal's structure and ground state.", "In our tests on oxides, the gap in r²SCAN with a U missed measured ones by 0.5 eV on average, and was about as often too wide as too narrow.", "r²SCAN+U can choose the wrong magnetic order, or give one to a crystal that really has none."], "caution": "Some of these results are doubtful; see the notes after them.", "values": {"electron_mass_mₑ": 27, "electron_masses_by_direction_mₑ": {"along b": 14, "at 17° from the normal to the ab plane": 34, "at 17° from a": "over 50"}, "electron_density_of_states_mass_mₑ": 10, "effective_density_of_conduction_states_at_300_K_per_cm3": 8.2e+20, "conduction_bottom_at": "zone-boundary point k = (0.5, 0, 0)", "distance_to_the_next_conduction_band_of_its_spin_eV": 0.0, "distance_to_the_conduction_bottom_of_the_other_spin_eV": 1.27, "hole_mass_mₑ": 6.3, "hole_masses_by_direction_mₑ": {"along a": 3.4, "along b": 6.1, "normal to the ab plane": "over 50"}, "hole_density_of_states_mass_mₑ": 4.6, "effective_density_of_valence_states_at_300_K_per_cm3": 2.5e+20, "valence_top_at": "zone-boundary point k = (0.5, 0, 0)", "distance_to_the_next_valence_band_of_its_spin_eV": 0.0, "distance_to_the_valence_top_of_the_other_spin_eV": 1.79}, "structure": {"cell": {"a": 4.914, "b": 7.801, "c": 7.253, "beta": 111.29}, "sites": [["V", "2a", 0.042, 0, 0.2343], ["H", "2a", 0.2237, 0.1853, 0.9221], ["P", "2a", 0.3638, 0.8197, 0.9583], ["P", "2a", 0.3597, 0.7108, 0.5785], ["O", "2a", 0.2219, 0.6521, 0.9723], ["O", "2a", 0.1867, 0.5563, 0.5932], ["O", "2a", 0.2472, 0.9743, 0.027], ["O", "2a", 0.2423, 0.8033, 0.3825], ["O", "2a", 0.3155, 0.1748, 0.3662], ["O", "2a", 0.2939, 0.3032, 0.9141], ["O", "2a", 0.3424, 0.8538, 0.7394]], "relaxed_in": "r²SCAN+U (U = 1 eV on V)", "starting_structure": "a calculated one from the Open Quantum Materials Database"}, "ground_state": {"method": "r²SCAN+U", "program": "dft", "energy_above_hull_meV_per_atom": 21, "magnetic_order": "ferromagnetic", "kind_of_order_is_decided_in_this_method": false}, "notes_on_the_results": {"notes": ["Electrons, whose edge lies at the zone-boundary point k = (0.5, 0, 0): 13.9 mₑ along b, 34.5 at 17° from the normal to the ab plane and 91 at 17° from a, with a harmonic mean of 26.8. Their density-of-states mass, that of one band with both spins which would hold as many carriers as all their valleys do, is 10.2 mₑ. At the edge's own wavevector, the next band of its spin lies 0.15 eV higher. Among the states within 0.1 eV of the edge, that vertical distance falls to zero. The other spin's edge lies about 1.27 eV higher.", "Holes, whose edge lies at the zone-boundary point k = (0.5, 0, 0): 3.38 mₑ along a, 6.07 along b and 63 normal to the ab plane, with a harmonic mean of 6.29. Their density-of-states mass, that of one band with both spins which would hold as many carriers as all their valleys do, is 4.58 mₑ. At the edge's own wavevector, the next band of its spin lies 0.23 eV lower. Among the states within 0.1 eV of the edge, that vertical distance falls to zero. The other spin's edge lies about 1.79 eV lower.", "The gap of these bands, 1.55 eV, is well under HSE06's, 3.18, but HSE06 can overstate the gaps of such compounds, so either may be the nearer.", "The remaining notes are on the crystal's structure and ground state.", "The crystal lies 21 meV per atom above another structure of this formula, one built by analogy with a form of FeHP₂O₇, in space group P2_1/c.", "The magnetic order is undecided, since the lowest states are too close to rank with confidence.", "The gap depends on the order: in r²SCAN+U and on the same k-points, another state, with opposed spins and no net moment, has a gap that is 0.18 eV wider."], "on_the_method": {"known_error": "We have no test on magnets or on bands as narrow as its electrons' and holes', whose masses depend strongly on the functional and the U, and whose real carriers often hop as small polarons."}}, "run_times": {"this_property": ["r²SCAN+U single point with band energies, 5 runs (22 atoms, 144 k-points, spin-polarised): from 35 s (bands at 70 k-points) to 3.1 min (bands at 320 k-points) on 16 vCPUs, summing to 8.4 min.", "BoltzTraP2, band interpolation and Boltzmann transport (22 atoms, 6 bands, 379 irreducible k-points): 5 s on 4 vCPUs (AMD EPYC).", "Together these used 2.3 vCPU-hours."]}}